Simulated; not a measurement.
{"formula": "LaMgIn2", "space_group": "Fm-3m", "property": "Bader charges", "method": {"name": "r²SCAN, with Bader's analysis of the density", "program": "our DFT code", "known_error": "In our tests on over 100 crystals, our DFT code's and VASP's mean charges of an element differed by 0.01 e in the median, and by about 0.3 e at most, in perchlorates, where our DFT code's match a calculation with all the electrons."}, "notes": ["A Bader charge is not an oxidation state: in a salt it's usually smaller, and in an alloy it also counts how the atoms share the space.", "Our own script averages the atoms' charges, and gives any maximum of the density on a bond between two like atoms of a non-metal or metalloid to those atoms.", "Electrons between the atoms, as in an electride, count as an atom's unless the density has a maximum there."], "caution": "The crystal's structure or ground state is in some doubt; see the notes after the results.", "structure": {"cell": {"a": 7.545}, "sites": [["La", "4a", 0, 0, 0], ["Mg", "4b", 0.5, 0.5, 0.5], ["In", "8c", 0.25, 0.25, 0.25]], "relaxed_in": "r²SCAN", "starting_structure": "a calculated one from the Alexandria database"}, "values": {"mean_charges_e": {"La": 1.21, "Mg": 1.38, "In": -1.3}, "mean_basin_volumes_Å3": {"La": 24.6, "Mg": 9.2, "In": 36.8}}, "ground_state": {"method": "r²SCAN", "program": "our DFT code", "energy_above_hull_meV_per_atom": 91, "magnetic_order": "none"}, "notes_on_the_results": {"notes": ["The remaining notes are on the crystal's structure and ground state.", "Another structure of this formula, one from Alexandria in space group P4/mmm, lies 55 meV per atom below the crystal."]}, "run_times": {"this_property": ["Our DFT code, r²SCAN single point with Bader charges (4 atoms, 2,000 k-points): 7 s on 4 vCPUs (Intel Xeon)."]}}